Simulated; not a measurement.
{"formula": "CaCoNiSi2", "space_group": "I-4m2", "property": "surface energy and work function", "of": {"face": "(1 0 1)", "terminations": ["half a plane of Ca, with Co at 0.91 Å beneath it as cut", "half a plane of Ca, with Ni at 0.91 Å beneath it as cut"]}, "method": {"name": "r²SCAN on a slab", "program": "dft", "known_error": "In our r²SCAN tests on four faces of Fe and Ni, work functions were 0.25 to 1.0 eV too low, and Fe's mean surface energy matched measurement; other magnets' are untested."}, "notes": ["The slab was started in the crystal's magnetic order, and no other was tried at the face.", "The surface stress is rough: in our test on one face of a metal, it went from 0.8 to 1.9 N/m with the mesh and the thickness.", "The moments are sizes, for each element's outermost atoms, however deep those lie. Each is within a sphere whose radius is about 0.4 of its atom's shortest bond, so a change in that bond at the face changes the value by that alone.", "The cut leaves half of one plane on each side, and a face that ends in a whole plane can have very different values.", "The cut breaks 19.3 Ca–Si (3.06 Å), 9.7 Ca–Co (3.13 Å), 9.7 Ca–Ni (3.13 Å), 9.7 Co–Ni (2.78 Å), 4.8 Co–Si (2.28 Å) and 4.8 Ni–Si (2.28 Å) bonds per nm², for the two new faces together.", "The slab's two sides differ, so its energy and stress are their means, and any pair of numbers is in the order of the terminations.", "The slab is bare and stoichiometric. A learned potential (PET-OMat) chose its cut and starting positions, from which r²SCAN relaxed it, with its middle held. A reconstruction may have been missed, and no other thickness was tried.", "The remaining notes are on the crystal's structure and ground state.", "r²SCAN puts the magnetic metals Cr, Fe and Co too low in energy beside many of their compounds, so one that has been made can seem unstable, most of all where that element is among its competing phases.", "r²SCAN can give a metal moments that are too large, or that the real one lacks, and can choose the wrong order."], "caution": "The crystal's structure or ground state is in some doubt; see the notes after the results.", "values": {"mean_surface_energy_J_per_m2": 1.67, "work_function_eV": [2.83, 2.76], "mean_tensile_surface_stress_averaged_over_directions_N_per_m": 0.7, "outer_atoms_move_out_from_slab_middle_A": [{"Ca": -0.1}, {"Ca": -0.14}], "moment_within_spheres_of_topmost_atoms_μB": [{"Co": 1.27}, {"Co": {"least": 0.32, "greatest": 0.82}}], "their_moment_within_spheres_in_the_crystal_μB": [{"Co": 1.01}, {"Co": 1.01}]}, "structure": {"cell": {"a": 3.927, "c": 9.77}, "sites": [["Ca", "2a", 0, 0, 0], ["Co", "2c", 0, 0.5, 0.25], ["Ni", "2d", 0, 0.5, 0.75], ["Si", "4e", 0, 0, 0.3689]], "relaxed_in": "r²SCAN", "starting_structure": "a calculated one from the Open Quantum Materials Database", "slab": {"atoms": 30, "thickness_A": 10.9, "surface_cell": {"a": 5.62, "b": 7.85, "gamma": 69.6}}}, "ground_state": {"method": "r²SCAN", "program": "dft", "energy_above_hull_meV_per_atom": 2, "magnetic_order": "antiferromagnetic", "kind_of_order_is_decided_in_this_method": false}, "notes_on_the_results": {"notes": ["Another cut of this face gives 1.74 J/m², as the mean of its two sides.", "The remaining notes are on the crystal's structure and ground state.", "The magnetic order is undecided, since the lowest states are too close to rank with confidence."]}, "run_times": {"this_property": ["The learned potential PET-OMat, first guess at the structure, which DFT may not use (10 atoms): 7 s on 4 vCPUs (Intel Xeon).", "The learned potential PET-OMat, screening and relaxations of candidate slabs, 3 runs (at most 96 atoms): from 25 s (1 face) to 2.8 min (12 faces) on 16 vCPUs, summing to 4.7 min.", "r²SCAN relaxation in a fixed cell, 5 runs (spin-polarised, cell with vacuum): from 2.5 min (30 atoms, 49 k-points, 4 steps) to 6.0 min (30 atoms, 35 k-points, 5 steps) on 16 vCPUs, summing to 18 min.", "r²SCAN single point, 9 runs (spin-polarised): from 49 s (10 atoms, 1,400 k-points) to 8.3 min (50 atoms, 49 k-points, cell with vacuum) on 16 vCPUs, summing to 35 min.", "Together these used 15 vCPU-hours.", "These runs were for 5 cuts of its faces together."]}}